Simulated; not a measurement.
{"material": "amorphous Al₂Hf₂O₇ on Ge", "family": "amorphous insulators on silicon, germanium and other cubic channels", "design": {"channel": "Ge", "host": "Hf", "guest": "Al", "share": 0.5, "nitrogen": 0}, "what": "one periodic stack of amorphous Al₂Hf₂O₇ and Ge(001), with two interfaces", "formula": "Al24Hf24Ge88O100", "method": "A stack is periodic, with two abrupt interfaces on Ge(001), and has no native oxide, interlayer, hydrogen or fixed charge. The insulator has just enough extra anions to take the electrons of the faces' cut bonds. The insulator was melted and quenched between the faces by the learned potential PET-MAD, with every mass set to 25 u, under restraints that keep the channel whole, its back bonds free of anions, the anions apart and the film unpolarised. Then r²SCAN relaxed it for up to about eight steps at one k-point, with the channel's inner planes held, and lined up the two sides by the potentials at their atoms. The insulator's edges are medians over 6 cells of the glass alone, which PET-MAD quenched and r²SCAN relaxed. They are from PBE0 with 1/ε∞ of exact exchange, in one snapshot of PET-MAD's zero-point and 300 K vibrations. The channel's edges are HSE06's at r²SCAN's lattice, with the valence edge raised as spin–orbit coupling raises r²SCAN's. The code is our DFT code, but for the channel's lattice and spin–orbit shift and the glass's ε∞, which are VASP's.", "check_against_measurements": {"summary": "This method failed its check, against internal photoemission from one group on 12 channels and photoemission from seven groups on silicon. Between channels, a change in the insulator's conduction edge over the channel's valence edge was 0.68 eV off (root mean square), where 0.5 was allowed and predicting no change gives 0.70. A change of insulator was 0.69 eV off for electrons, against 0.64, and 0.87 for holes, against 0.92. Without silica, both were about twice as far off as predicting no change. Against internal photoemission, the conduction edges of insulators other than silica lay 0.5 eV too low on silicon, on average, and 0.5 eV too high on germanium. Barriers for holes were 0.7 eV too high on average, and Al₂O₃'s and HfO₂'s on silicon 0.9 to 2.3 eV too high. Nine of the alloy channels weren't compared, SiGe among them. The channel's gap, which the barrier for electrons subtracts, is unchecked, as are the density, the permittivity and the bonds.", "properties": {}}, "caveats": ["The potential feels no long-range field, and it sets where the ions near the interface end up, and so the interface's dipole. Melting eight pairs again in r²SCAN moved their mean barriers by up to 0.7 eV, and the standard errors leave that out.", "A stack has a gap if r²SCAN gives it over 0.3 eV at its one k-point. The others are averaged in, and the mean is unsound if they are the majority.", "By our own rule, a cell is partly crystallised if its cations' strongest Bragg peak is over half a perfect crystal's. Glassy ones have 0.15 to 0.4 of it, and some lie between.", "The hybrid's gaps of these glasses can miss those of real films by about 2 eV either way. Silica's is 9.9 eV against a measured 8.9 (Afanas'ev and Stesmans, 2000)."], "against_photoemission": "This very pair wasn't compared. In the check's Al₂O₃ on Ge, the insulator's conduction edge over the channel's valence edge is 0.58 eV above one group's measured value, and the barrier for holes is 0.48 eV above what follows from that group's gap of the insulator. In the check's HfO₂ on Ge, the insulator's conduction edge over the channel's valence edge is 0.52 eV above one group's measured value, and the barrier for holes is within 0.1 eV of what follows from that group's gap of the insulator. In the check's Hf₂La₂O₇ on Ge, the insulator's conduction edge over the channel's valence edge is 0.71 eV above one group's measured value, and the barrier for holes is 0.65 eV below what follows from that group's gap of the insulator. This design may miss by another amount.", "this_stack": {"electron_barrier_ev": 3.199, "hole_barrier_ev": 2.825, "r2scan_gap_at_one_k_point_ev": 0.611}, "mean_of_all_stacks": {"electron_barrier_ev": 3.078, "hole_barrier_ev": 2.946, "percent_with_a_gap": 90.0}, "partly_crystallised": false, "strongest_bragg_peak_of_the_cations": 0.154, "mean_atom_of_the_channel_faces": {"bonds_to_insulator_anions": 1.938, "bonds_to_insulator_cations": 0.0, "bonds_along_the_face": 0.0, "share_with_under_four_bonds": 0.062}, "largest_force_left_ev_angstrom": 0.441, "quench_ps": 13.8, "structure_from_learned_potential": {"lattice_angstrom": [[11.361, 0.0, 0.0], [0.0, 11.361, 0.0], [0.0, 0.0, 31.022]], "sites_fractional": [["Ge", 0.0187, 0.0324, 0.4637], ["Ge", 0.239, 0.2346, 0.4492], ["Ge", 0.0025, 0.4787, 0.4579], ["Ge", 0.2426, 0.7358, 0.451], ["Ge", 0.4587, 0.9581, 0.4469], ["Ge", 0.7765, 0.277, 0.4816], ["Ge", 0.5322, 0.5098, 0.4603], ["Ge", 0.7205, 0.746, 0.4594], ["Ge", 0.1163, 0.365, 0.4058], ["Ge", 0.3771, 0.1236, 0.4071], ["Ge", 0.1097, 0.8768, 0.4144], ["Ge", 0.3748, 0.6004, 0.4122], ["Ge", 0.6458, 0.3634, 0.4179], ["Ge", 0.8637, 0.1368, 0.4191], ["Ge", 0.6214, 0.8679, 0.4065], ["Ge", 0.8766, 0.6291, 0.4187], ["Ge", 0.9887, 0.2395, 0.3653], ["Ge", 0.2437, 0.9954, 0.3661], ["Ge", 0.9952, 0.7482, 0.368], ["Ge", 0.2454, 0.4921, 0.365], ["Ge", 0.5095, 0.2551, 0.368], ["Ge", 0.7527, 0.004, 0.3686], ["Ge", 0.4907, 0.7393, 0.3653], ["Ge", 0.7523, 0.5015, 0.3696], ["Ge", 0.125, 0.125, 0.3204], ["Ge", 0.375, 0.375, 0.3204], ["Ge", 0.125, 0.625, 0.3204], ["Ge", 0.375, 0.875, 0.3204], ["Ge", 0.625, 0.125, 0.3204], ["Ge", 0.875, 0.375, 0.3204], ["Ge", 0.625, 0.625, 0.3204], ["Ge", 0.875, 0.875, 0.3204], ["Ge", 0.0, 0.0, 0.2747], ["Ge", 0.25, 0.25, 0.2747], ["Ge", 0.0, 0.5, 0.2747], ["Ge", 0.25, 0.75, 0.2747], ["Ge", 0.5, 0.0, 0.2747], ["Ge", 0.75, 0.25, 0.2747], ["Ge", 0.5, 0.5, 0.2747], ["Ge", 0.75, 0.75, 0.2747], ["Ge", 0.125, 0.375, 0.2289], ["Ge", 0.375, 0.125, 0.2289], ["Ge", 0.125, 0.875, 0.2289], ["Ge", 0.375, 0.625, 0.2289], ["Ge", 0.625, 0.375, 0.2289], ["Ge", 0.875, 0.125, 0.2289], ["Ge", 0.625, 0.875, 0.2289], ["Ge", 0.875, 0.625, 0.2289], ["Ge", 0.0, 0.25, 0.1831], ["Ge", 0.25, 0.0, 0.1831], ["Ge", 0.0, 0.75, 0.1831], ["Ge", 0.25, 0.5, 0.1831], ["Ge", 0.5, 0.25, 0.1831], ["Ge", 0.75, 0.0, 0.1831], ["Ge", 0.5, 0.75, 0.1831], ["Ge", 0.75, 0.5, 0.1831], ["Ge", 0.125, 0.125, 0.1373], ["Ge", 0.375, 0.375, 0.1373], ["Ge", 0.125, 0.625, 0.1373], ["Ge", 0.375, 0.875, 0.1373], ["Ge", 0.625, 0.125, 0.1373], ["Ge", 0.875, 0.375, 0.1373], ["Ge", 0.625, 0.625, 0.1373], ["Ge", 0.875, 0.875, 0.1373], ["Ge", 0.0007, 0.0047, 0.0906], ["Ge", 0.2508, 0.2498, 0.0875], ["Ge", 0.0091, 0.4922, 0.0916], ["Ge", 0.2513, 0.7559, 0.0937], ["Ge", 0.4959, 0.0006, 0.0889], ["Ge", 0.747, 0.2556, 0.0939], ["Ge", 0.501, 0.5072, 0.0891], ["Ge", 0.7507, 0.7472, 0.0881], ["Ge", 0.1296, 0.3763, 0.0394], ["Ge", 0.3737, 0.126, 0.0381], ["Ge", 0.1381, 0.884, 0.047], ["Ge", 0.3882, 0.6554, 0.0464], ["Ge", 0.6288, 0.3766, 0.0456], ["Ge", 0.8886, 0.152, 0.0495], ["Ge", 0.6275, 0.8819, 0.0427], ["Ge", 0.8843, 0.6111, 0.0459], ["Ge", 0.0014, 0.2491, 0.9854], ["Ge", 0.2583, 0.9837, 0.9873], ["Ge", 0.0302, 0.7329, 0.0082], ["Ge", 0.2567, 0.536, 0.0051], ["Ge", 0.5283, 0.2384, 0.9977], ["Ge", 0.7445, 0.0393, 0.0104], ["Ge", 0.4945, 0.7872, 0.9878], ["Ge", 0.7837, 0.4638, 0.9984], ["O", 0.8461, 0.5158, 0.7157], ["Al", 0.0721, 0.853, 0.8193], ["Al", 0.8164, 0.3265, 0.9067], ["O", 0.1715, 0.97, 0.9389], ["Al", 0.4777, 0.6548, 0.5824], ["Hf", 0.9768, 0.961, 0.9308], ["Al", 0.8924, 0.6506, 0.6912], ["O", 0.2816, 0.3909, 0.5672], ["O", 0.2711, 0.2479, 0.6389], ["O", 0.4834, 0.7281, 0.6367], ["O", 0.1471, 0.6433, 0.9816], ["O", 0.9989, 0.0966, 0.9728], ["Hf", 0.6443, 0.4218, 0.614], ["O", 0.3033, 0.8794, 0.7412], ["O", 0.1552, 0.1098, 0.4644], ["O", 0.4871, 0.4683, 0.5118], ["Al", 0.6395, 0.8621, 0.5495], ["Al", 0.1784, 0.5831, 0.6696], ["Hf", 0.966, 0.1004, 0.7424], ["O", 0.6168, 0.5912, 0.5887], ["O", 0.5107, 0.6665, 0.7331], ["Hf", 0.525, 0.285, 0.7477], ["Al", 0.9176, 0.1631, 0.8588], ["Hf", 0.4338, 0.8012, 0.703], ["O", 0.655, 0.3953, 0.7347], ["O", 0.7305, 0.5611, 0.9597], ["Al", 0.3621, 0.8341, 0.5256], ["Al", 0.7257, 0.0331, 0.9138], ["Al", 0.3179, 0.3876, 0.622], ["Hf", 0.3145, 0.0779, 0.6274], ["O", 0.2762, 0.6542, 0.8996], ["O", 0.5025, 0.7775, 0.5456], ["O", 0.042, 0.541, 0.9022], ["O", 0.5735, 0.8992, 0.6993], ["O", 0.1792, 0.4669, 0.8318], ["O", 0.9945, 0.0157, 0.5181], ["Al", 0.5932, 0.0429, 0.6848], ["O", 0.3954, 0.9066, 0.9644], ["O", 0.3593, 0.9153, 0.6545], ["O", 0.4949, 0.3042, 0.949], ["O", 0.8596, 0.2348, 0.7206], ["O", 0.8566, 0.3476, 0.9634], ["Al", 0.8023, 0.6066, 0.8168], ["Hf", 0.1164, 0.6902, 0.9135], ["O", 0.3741, 0.5284, 0.9688], ["O", 0.7281, 0.314, 0.6579], ["O", 0.5991, 0.2608, 0.5811], ["O", 0.8327, 0.9368, 0.8882], ["O", 0.3725, 0.8269, 0.4587], ["Hf", 0.2977, 0.3351, 0.8107], ["O", 0.9562, 0.3313, 0.6455], ["O", 0.1352, 0.864, 0.6605], ["O", 0.73, 0.8037, 0.59], ["Hf", 0.5831, 0.3901, 0.8394], ["Hf", 0.8574, 0.1808, 0.6517], ["Al", 0.3854, 0.2749, 0.911], ["O", 0.072, 0.4666, 0.5713], ["O", 0.2349, 0.7321, 0.5086], ["O", 0.6037, 0.0154, 0.5632], ["O", 0.4398, 0.9704, 0.5042], ["O", 0.9415, 0.9133, 0.6055], ["O", 0.7127, 0.4263, 0.8868], ["O", 0.0923, 0.3007, 0.9442], ["O", 0.7431, 0.7228, 0.701], ["Hf", 0.713, 0.0829, 0.7861], ["Al", 0.794, 0.8493, 0.8438], ["Al", 0.3651, 0.5355, 0.9124], ["O", 0.9424, 0.5495, 0.8061], ["Hf", 0.136, 0.7944, 0.7213], ["O", 0.2368, 0.4464, 0.6648], ["O", 0.8649, 0.6707, 0.6353], ["O", 0.3462, 0.127, 0.9203], ["O", 0.6362, 0.2415, 0.8076], ["Al", 0.606, 0.123, 0.6066], ["O", 0.6482, 0.5382, 0.668], ["O", 0.3439, 0.1956, 0.7721], ["O", 0.4162, 0.3201, 0.702], ["O", 0.8129, 0.9833, 0.7434], ["O", 0.5095, 0.209, 0.5003], ["O", 0.1372, 0.6562, 0.6214], ["O", 0.9439, 0.3139, 0.8721], ["Hf", 0.4415, 0.3231, 0.5439], ["O", 0.7881, 0.4208, 0.5769], ["O", 0.2066, 0.4052, 0.7555], ["O", 0.5819, 0.0029, 0.9093], ["O", 0.3236, 0.6498, 0.5793], ["O", 0.71, 0.0761, 0.6467], ["O", 0.9166, 0.8501, 0.8069], ["O", 0.4631, 0.419, 0.6069], ["Al", 0.4347, 0.9919, 0.9121], ["O", 0.287, 0.3991, 0.9071], ["Al", 0.0305, 0.1069, 0.5622], ["O", 0.1293, 0.7271, 0.7874], ["O", 0.1319, 0.0628, 0.6043], ["O", 0.7878, 0.1715, 0.8949], ["Hf", 0.6703, 0.6987, 0.641], ["O", 0.0802, 0.954, 0.7446], ["O", 0.762, 0.6969, 0.8644], ["O", 0.6007, 0.1229, 0.7341], ["O", 0.8993, 0.3846, 0.4844], ["O", 0.5042, 0.5293, 0.8845], ["O", 0.066, 0.2532, 0.5438], ["O", 0.2916, 0.8923, 0.5719], ["Al", 0.839, 0.8285, 0.7525], ["O", 0.119, 0.5043, 0.4963], ["Hf", 0.6507, 0.6087, 0.9075], ["Hf", 0.2399, 0.0431, 0.7572], ["O", 0.5548, 0.7268, 0.9404], ["Hf", 0.9425, 0.3528, 0.5837], ["O", 0.0662, 0.8252, 0.8759], ["O", 0.6244, 0.6303, 0.4738], ["O", 0.0799, 0.6031, 0.7129], ["O", 0.9946, 0.7919, 0.9563], ["O", 0.4938, 0.1024, 0.6459], ["Hf", 0.2781, 0.7866, 0.6226], ["O", 0.6466, 0.1401, 0.9834], ["O", 0.2762, 0.6985, 0.6873], ["O", 0.7233, 0.8442, 0.5023], ["Al", 0.0438, 0.9713, 0.6386], ["O", 0.977, 0.0682, 0.6771], ["O", 0.7591, 0.7116, 0.7781], ["O", 0.8031, 0.9826, 0.9616], ["O", 0.2005, 0.2311, 0.8532], ["O", 0.6768, 0.5191, 0.8059], ["O", 0.2777, 0.3088, 0.4963], ["O", 0.4387, 0.2956, 0.8586], ["O", 0.3882, 0.1451, 0.5705], ["Hf", 0.1099, 0.3847, 0.8879], ["Al", 0.8905, 0.776, 0.5925], ["Hf", 0.2102, 0.0572, 0.8767], ["O", 0.1646, 0.9852, 0.8175], ["O", 0.0241, 0.0737, 0.8827], ["Hf", 0.6609, 0.5864, 0.7372], ["O", 0.4574, 0.4072, 0.7903], ["O", 0.2704, 0.0994, 0.6958], ["O", 0.8821, 0.1321, 0.8051], ["Hf", 0.1282, 0.6278, 0.556], ["O", 0.9829, 0.7108, 0.5528], ["O", 0.9012, 0.1684, 0.5888], ["O", 0.3446, 0.9504, 0.8705], ["Al", 0.4908, 0.0887, 0.5332], ["Hf", 0.2489, 0.2829, 0.7051], ["O", 0.1176, 0.1836, 0.7483], ["Al", 0.1632, 0.3704, 0.5324], ["O", 0.9523, 0.7764, 0.7187], ["Hf", 0.0976, 0.5487, 0.7808], ["Al", 0.79, 0.3734, 0.7061], ["O", 0.6886, 0.9454, 0.8205]]}, "structure_after_r2scan": {"lattice_angstrom": [[11.361, 0.0, 0.0], [0.0, 11.361, 0.0], [0.0, 0.0, 31.022]], "sites_fractional": [["Ge", 0.0124, 0.0346, 0.4654], ["Ge", 0.2333, 0.2349, 0.4496], ["Ge", 0.0019, 0.481, 0.4594], ["Ge", 0.2443, 0.7471, 0.4509], ["Ge", 0.4552, 0.9565, 0.4501], ["Ge", 0.7769, 0.2819, 0.4846], ["Ge", 0.5309, 0.5017, 0.4607], ["Ge", 0.7141, 0.7425, 0.4635], ["Ge", 0.1149, 0.3681, 0.4068], ["Ge", 0.3773, 0.1246, 0.4101], ["Ge", 0.1046, 0.8804, 0.413], ["Ge", 0.3732, 0.599, 0.4128], ["Ge", 0.6486, 0.3589, 0.4152], ["Ge", 0.8574, 0.141, 0.4172], ["Ge", 0.6231, 0.87, 0.4099], ["Ge", 0.8744, 0.63, 0.4209], ["Ge", 0.9893, 0.2403, 0.3657], ["Ge", 0.2448, 0.9977, 0.3672], ["Ge", 0.9919, 0.7471, 0.3681], ["Ge", 0.2451, 0.4918, 0.3649], ["Ge", 0.5072, 0.2528, 0.3678], ["Ge", 0.7516, 0.0023, 0.3684], ["Ge", 0.4933, 0.74, 0.3673], ["Ge", 0.7532, 0.5015, 0.3697], ["Ge", 0.125, 0.125, 0.3204], ["Ge", 0.375, 0.375, 0.3204], ["Ge", 0.125, 0.625, 0.3204], ["Ge", 0.375, 0.875, 0.3204], ["Ge", 0.625, 0.125, 0.3204], ["Ge", 0.875, 0.375, 0.3204], ["Ge", 0.625, 0.625, 0.3204], ["Ge", 0.875, 0.875, 0.3204], ["Ge", 0.0, 0.0, 0.2747], ["Ge", 0.25, 0.25, 0.2747], ["Ge", 0.0, 0.5, 0.2747], ["Ge", 0.25, 0.75, 0.2747], ["Ge", 0.5, 0.0, 0.2747], ["Ge", 0.75, 0.25, 0.2747], ["Ge", 0.5, 0.5, 0.2747], ["Ge", 0.75, 0.75, 0.2747], ["Ge", 0.125, 0.375, 0.2289], ["Ge", 0.375, 0.125, 0.2289], ["Ge", 0.125, 0.875, 0.2289], ["Ge", 0.375, 0.625, 0.2289], ["Ge", 0.625, 0.375, 0.2289], ["Ge", 0.875, 0.125, 0.2289], ["Ge", 0.625, 0.875, 0.2289], ["Ge", 0.875, 0.625, 0.2289], ["Ge", 0.0, 0.25, 0.1831], ["Ge", 0.25, 0.0, 0.1831], ["Ge", 0.0, 0.75, 0.1831], ["Ge", 0.25, 0.5, 0.1831], ["Ge", 0.5, 0.25, 0.1831], ["Ge", 0.75, 0.0, 0.1831], ["Ge", 0.5, 0.75, 0.1831], ["Ge", 0.75, 0.5, 0.1831], ["Ge", 0.125, 0.125, 0.1373], ["Ge", 0.375, 0.375, 0.1373], ["Ge", 0.125, 0.625, 0.1373], ["Ge", 0.375, 0.875, 0.1373], ["Ge", 0.625, 0.125, 0.1373], ["Ge", 0.875, 0.375, 0.1373], ["Ge", 0.625, 0.625, 0.1373], ["Ge", 0.875, 0.875, 0.1373], ["Ge", 0.9992, 0.0045, 0.0917], ["Ge", 0.2537, 0.2472, 0.0896], ["Ge", 0.0084, 0.489, 0.0914], ["Ge", 0.249, 0.7578, 0.0942], ["Ge", 0.4949, 0.997, 0.0883], ["Ge", 0.7438, 0.2587, 0.0941], ["Ge", 0.4978, 0.5093, 0.0905], ["Ge", 0.7501, 0.7443, 0.0885], ["Ge", 0.1324, 0.3672, 0.041], ["Ge", 0.3652, 0.1183, 0.0387], ["Ge", 0.1288, 0.8803, 0.047], ["Ge", 0.3829, 0.6542, 0.0474], ["Ge", 0.6186, 0.3768, 0.0467], ["Ge", 0.8816, 0.1476, 0.0509], ["Ge", 0.6247, 0.8746, 0.0413], ["Ge", 0.8753, 0.6017, 0.0458], ["Ge", 0.0202, 0.2178, 0.994], ["Ge", 0.2358, 0.9818, 0.9865], ["Ge", 0.0224, 0.7238, 0.0116], ["Ge", 0.2524, 0.5316, 0.008], ["Ge", 0.5188, 0.2339, 0.0007], ["Ge", 0.7393, 0.0382, 0.012], ["Ge", 0.4813, 0.7849, 0.988], ["Ge", 0.7647, 0.4627, 0.9979], ["O", 0.8304, 0.5085, 0.7216], ["Al", 0.0551, 0.8424, 0.823], ["Al", 0.801, 0.321, 0.9093], ["O", 0.1679, 0.9429, 0.9354], ["Al", 0.4628, 0.629, 0.5931], ["Hf", 0.9722, 0.9468, 0.9319], ["Al", 0.8859, 0.6408, 0.6974], ["O", 0.2791, 0.3823, 0.5695], ["O", 0.2755, 0.2459, 0.6409], ["O", 0.4487, 0.7123, 0.644], ["O", 0.1392, 0.6356, 0.9848], ["O", 0.0452, 0.0642, 0.983], ["Hf", 0.6338, 0.4333, 0.6189], ["O", 0.292, 0.8771, 0.7462], ["O", 0.1461, 0.1128, 0.464], ["O", 0.4889, 0.448, 0.5109], ["Al", 0.6281, 0.8539, 0.556], ["Al", 0.1643, 0.5759, 0.6743], ["Hf", 0.9495, 0.0949, 0.7451], ["O", 0.6173, 0.6033, 0.5972], ["O", 0.5005, 0.6692, 0.7408], ["Hf", 0.5103, 0.2703, 0.7508], ["Al", 0.9045, 0.1575, 0.8608], ["Hf", 0.418, 0.7934, 0.7083], ["O", 0.6364, 0.3864, 0.7385], ["O", 0.7039, 0.5687, 0.9638], ["Al", 0.3505, 0.8096, 0.5413], ["Al", 0.7199, 0.0261, 0.9151], ["Al", 0.3123, 0.3895, 0.6246], ["Hf", 0.3, 0.0693, 0.6309], ["O", 0.2601, 0.6435, 0.9009], ["O", 0.4971, 0.7669, 0.5555], ["O", 0.0289, 0.5296, 0.9075], ["O", 0.5723, 0.8737, 0.6886], ["O", 0.1617, 0.4552, 0.8352], ["O", 0.9874, 0.0182, 0.5197], ["Al", 0.5842, 0.0275, 0.6844], ["O", 0.3842, 0.904, 0.9667], ["O", 0.3433, 0.9112, 0.6629], ["O", 0.4837, 0.2958, 0.9514], ["O", 0.8423, 0.2291, 0.7229], ["O", 0.8272, 0.353, 0.9643], ["Al", 0.7877, 0.5946, 0.8221], ["Hf", 0.1029, 0.6796, 0.9171], ["O", 0.3651, 0.5237, 0.9701], ["O", 0.718, 0.3202, 0.6609], ["O", 0.5652, 0.2717, 0.5883], ["O", 0.8204, 0.9211, 0.8918], ["O", 0.3707, 0.8321, 0.4368], ["Hf", 0.2828, 0.327, 0.8132], ["O", 0.9493, 0.3283, 0.6471], ["O", 0.1196, 0.8582, 0.664], ["O", 0.7192, 0.8115, 0.5986], ["Hf", 0.5665, 0.3785, 0.8425], ["Hf", 0.8434, 0.1824, 0.6536], ["Al", 0.3699, 0.2659, 0.9151], ["O", 0.0673, 0.4644, 0.5744], ["O", 0.2321, 0.7487, 0.5077], ["O", 0.5815, 0.0094, 0.5659], ["O", 0.4108, 0.9397, 0.5063], ["O", 0.9321, 0.9119, 0.6073], ["O", 0.6958, 0.4203, 0.8893], ["O", 0.0633, 0.2811, 0.9458], ["O", 0.7379, 0.7201, 0.7103], ["Hf", 0.6967, 0.0702, 0.7892], ["Al", 0.7793, 0.8364, 0.8461], ["Al", 0.3486, 0.5252, 0.9142], ["O", 0.929, 0.542, 0.8103], ["Hf", 0.12, 0.7912, 0.7257], ["O", 0.2239, 0.4404, 0.6674], ["O", 0.8513, 0.6731, 0.6425], ["O", 0.3286, 0.1189, 0.9267], ["O", 0.6177, 0.2284, 0.8099], ["Al", 0.5819, 0.1244, 0.6078], ["O", 0.633, 0.5465, 0.6748], ["O", 0.3299, 0.1881, 0.7744], ["O", 0.4041, 0.3151, 0.7056], ["O", 0.795, 0.9732, 0.7461], ["O", 0.4863, 0.1805, 0.502], ["O", 0.1372, 0.6456, 0.6246], ["O", 0.928, 0.3089, 0.8734], ["Hf", 0.4292, 0.3054, 0.5418], ["O", 0.7757, 0.419, 0.5812], ["O", 0.1943, 0.4011, 0.7578], ["O", 0.5746, 0.9982, 0.9177], ["O", 0.3113, 0.6687, 0.5752], ["O", 0.6936, 0.082, 0.6467], ["O", 0.9024, 0.8447, 0.8098], ["O", 0.4451, 0.4683, 0.6111], ["Al", 0.4264, 0.9895, 0.9159], ["O", 0.2688, 0.3878, 0.9127], ["Al", 0.0186, 0.1075, 0.565], ["O", 0.1144, 0.7179, 0.791], ["O", 0.1168, 0.0641, 0.6082], ["O", 0.7742, 0.1653, 0.8956], ["Hf", 0.6555, 0.7144, 0.6507], ["O", 0.0661, 0.9516, 0.7467], ["O", 0.7491, 0.6856, 0.8691], ["O", 0.5814, 0.1018, 0.7358], ["O", 0.8973, 0.3871, 0.4855], ["O", 0.4857, 0.5171, 0.8861], ["O", 0.0568, 0.2526, 0.546], ["O", 0.2858, 0.8996, 0.582], ["Al", 0.8198, 0.8173, 0.755], ["O", 0.1141, 0.5058, 0.4998], ["Hf", 0.6307, 0.6006, 0.9092], ["Hf", 0.2236, 0.0393, 0.7595], ["O", 0.5333, 0.7234, 0.9399], ["Hf", 0.933, 0.3531, 0.5861], ["O", 0.0469, 0.8145, 0.8795], ["O", 0.6166, 0.6249, 0.4747], ["O", 0.0577, 0.5937, 0.7147], ["O", 0.9821, 0.7812, 0.96], ["O", 0.4781, 0.0904, 0.6486], ["Hf", 0.2682, 0.7819, 0.6295], ["O", 0.6408, 0.1407, 0.9881], ["O", 0.2592, 0.6923, 0.6948], ["O", 0.712, 0.8332, 0.5086], ["Al", 0.0307, 0.969, 0.642], ["O", 0.9584, 0.0648, 0.6795], ["O", 0.7434, 0.7063, 0.7861], ["O", 0.8123, 0.0011, 0.9628], ["O", 0.187, 0.2219, 0.8564], ["O", 0.6626, 0.5083, 0.8095], ["O", 0.2676, 0.3061, 0.4981], ["O", 0.4208, 0.2853, 0.8623], ["O", 0.3717, 0.1356, 0.5728], ["Hf", 0.0929, 0.3733, 0.8917], ["Al", 0.8773, 0.7738, 0.5987], ["Hf", 0.2014, 0.0476, 0.8775], ["O", 0.1496, 0.9723, 0.8207], ["O", 0.0104, 0.0687, 0.8865], ["Hf", 0.647, 0.58, 0.743], ["O", 0.4431, 0.3958, 0.7934], ["O", 0.2472, 0.0968, 0.6978], ["O", 0.866, 0.1232, 0.8074], ["Hf", 0.1181, 0.6261, 0.5586], ["O", 0.9715, 0.7053, 0.5596], ["O", 0.8882, 0.1702, 0.5902], ["O", 0.3476, 0.9594, 0.8698], ["Al", 0.4583, 0.0614, 0.5357], ["Hf", 0.2365, 0.28, 0.7067], ["O", 0.0997, 0.1802, 0.7524], ["Al", 0.1562, 0.3685, 0.5355], ["O", 0.9417, 0.7703, 0.7245], ["Hf", 0.0827, 0.5397, 0.7844], ["Al", 0.7725, 0.3681, 0.7114], ["O", 0.6728, 0.9368, 0.8253]]}, "definitions": "The barrier for holes is the channel's valence edge less the insulator's, and that for electrons is the insulator's conduction edge less the channel's. By our own rule, the glass's valence edge passes over one filled level for every 20 anions, which in oxides usually puts it 0.2 to 0.7 eV under the highest, and with nitrogen can put it further. Its conduction edge passes over up to as many empty levels that are spread over fewer than ten atoms.", "run_times": ["r²SCAN and HSE06 on the channel's crystal in our DFT code (8 atoms): 44 s on 16 vCPUs (Intel Xeon).", "melt, quench and vibrations of the glass with PET-MAD, 6 runs (110 atoms): 1,183 to 3,055 s each on 4 vCPUs (AMD EPYC, Intel Xeon).", "r²SCAN relaxation of the glass in our DFT code, 6 runs (110 atoms): 103 to 421 s each on 16 vCPUs (AMD EPYC, Intel Xeon).", "levels of the glass in our DFT code, once with HSE06 and twice with dielectric-dependent PBE0, 6 runs (110 atoms): 289 to 497 s each on 16 vCPUs (AMD EPYC).", "melt and quench of the insulator on the channel with PET-MAD, 10 runs (236 atoms): 533 to 1,463 s each on 16 vCPUs (AMD EPYC, Intel Xeon).", "r²SCAN relaxation of the stack in our DFT code, 10 runs (236 atoms): 237 to 532 s each on 16 vCPUs (AMD EPYC, Intel Xeon)."]}